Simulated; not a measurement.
{"series": "Guests making the same hops into vacancies of amorphous Hf₄₁Si₁₁N₄₈, in which only the guest changes", "guest": "Au", "host": "amorphous Hf₄₁Si₁₁N₄₈", "what": "One Au atom on a site of Hf, hopping into a vacancy of that site's element beside it. A real glass needn't diffuse by vacancies, which can close up, above all when it's warm.", "method": "Plane-wave PAW DFT in our DFT code, in neutral cells at the host's own lattice, with a Gaussian smearing of 0.1 eV and no vibrational terms. r²SCAN relaxed the atoms to about 0.025 eV/Å, and ran climbing-image elastic bands to 0.06, at the one k-point (¼, ¼, ¼) and without the program's default test that a top has only one unstable direction. Its energies are single points with a search for lower electronic states, on a shifted 2×2×2 mesh, with a smooth cutoff centred on 510 eV, and are extrapolated to no smearing. PBEsol and RPBE have the same structures, scaled to the host's volume in that functional, with no relaxation or search of their own, so a very low barrier can come out negative. They start from r²SCAN's state, or for a foreign guest from V to Ni afresh, with a moment on it.", "search": "The learned potential PET-MAD-S 1.6 tried 24 random vacancies, each with up to three of its nearest like atoms. 21 stayed open at both ends of a hop with a barrier, and each took its easiest such hop. r²SCAN ran 12 of them for the host's own atom, and these are among those that it confirmed. So they aren't a fair sample of all its sites, and probably favour that atom over a guest. A guest starts from that atom's band. The potential also relaxed three bowed paths for it, and r²SCAN ran the lowest that went another way, if that was about as low. Other neighbours' hops, and the vacancy's way back round the guest, weren't tried.", "definitions": "The substitution energy is that of exchanging a host atom for the guest, with both elements as reservoirs. It and the binding count from any lower state to which the host relaxed once its atom was put back (host_settled_by_eV). A vacancy's formation energy is against its own element too. The binding is positive where the guest makes the vacancy cheaper to form. The barrier is the path's top over its start. The activation over the host's own atom is the guest's barrier, less that atom's on the same hop and less the binding. An element's reference is its crystal, relaxed in each functional: face-centred cubic Au; hexagonal close-packed Hf. A rate is (kT/h) exp(−barrier/kT), with that prefactor assumed, for a guest that is already at the start. It ignores the hop back, and so is no rate of diffusion. Neighbours lie within 0.45 Å of the sum of the two covalent radii. Charges and volumes are Bader's, and are null where the program warned of unstable basins at or beside the guest, and for Be, whose charges proved erratic. Moments are Hirshfeld's, and in a host that is otherwise no magnet a small one on the cell alone may be an artefact. atoms_near lists those within 3.6 Å of the guest, by their x, y and z from it in Å. band is at the one k-point, and gives each image's distance of the guest from its start in Å, and its energy in eV. Of the other bands, an unfinished one was usually stopped as too high, so its top is no saddle, and one to no well ends under 0.05 eV below its top. band's_warnings are the program's own codes. estimated_change_at_a_relaxed_volume_eV comes from the pressures and the bulk modulus, and isn't included in any value.", "lab_check": "This sort of host hasn't been checked. In metallic glasses, changes between guests in the main method's mean activation over the host's own atom missed those in measured activation energies of diffusion by 105% of their size.", "known_errors": "Sites differ, and one guest's barriers in one host scatter by a median 60% of their mean. A missed path leaves a barrier too high. Twice as many bowed paths from another seed moved 48 barriers by a mean of 0.000 eV (0.0% of their mean size). Going from the one k-point to the mesh moved 1309 barriers of voids and vacancies by a mean of 0.05 eV (5% of their mean size), and a 3×3×3 mesh then moved 16 voids' barriers by a mean of 0.02 eV (1% of their mean size). VASP's r²SCAN, on the same structures, differed from 23 barriers by a mean of 0.005 eV (0.5% of their mean size). The test of a top's order left 13 voids' barriers unchanged, 12 of them in metallic glasses. Three more, in trial cells of nitrides, gave no comparison, as the repeat found a lower start. No larger cell was tried.", "the_host": {"cells": "3 periodic cells with no surface, chosen from four or five for a low energy and no strong Bragg peak, though so small a cell can be partly ordered or demixed. Learned potentials quenched them from the melt (NEP89, under 1 GPa, at about 600 K/ps; PET-MAD-S 1.6 at about 300 K/ps), with springs to keep hot anions from pairing. The learned PET-MAD-S 1.6 annealed each briefly and kept whichever of 430 or more local disturbances, swaps of unlike atoms among them, lowered it, and r²SCAN relaxed it to about zero stress. Such a glass can still settle further, and a deposited film can be more porous, less pure or crystalline.", "atoms_in_a_cell": {"Hf": 46, "N": 54, "Si": 12}, "in_r²SCAN_without_spin": {"density_g_cm3": 9.89, "one_cell's_rough_bulk_modulus_GPa": 170, "states_at_the_Fermi_level_per_eV_and_atom": 0.15, "mean_Bader_charges_e": {"Hf": 2.19, "N": -1.85, "Si": -0.09}}}, "over_the_hops": {"on_Hf_sites": {"substitution_energy_eV": {"count": 4, "mean": {"r²SCAN": 3.55, "PBEsol": 3.76, "RPBE": 3.16}, "r²SCAN's_range": [1.86, 4.73], "r²SCAN's_standard_error": 0.66, "methods'_agreement_beyond_0.05_eV": {"on_each_member's_sign": {"agree": 4, "disagree": 0}, "on_each_pair's_order": {"agree": 6, "disagree": 0}}}, "binding_to_the_vacancy_eV": {"count": 3, "mean": {"r²SCAN": -0.54, "PBEsol": -0.39, "RPBE": -0.45}, "r²SCAN's_range": [-1.64, 0.08], "r²SCAN's_standard_error": 0.55, "methods'_agreement_beyond_0.05_eV": {"on_each_member's_sign": {"agree": 2, "disagree": 0, "too_close_to_tell": 1}, "on_each_pair's_order": {"agree": 3, "disagree": 0}}}, "barrier_eV": {"count": 3, "mean": {"r²SCAN": 0.6, "PBEsol": 0.59, "RPBE": 0.61}, "r²SCAN's_range": [0.46, 0.82], "r²SCAN's_standard_error": 0.11, "methods'_agreement_beyond_0.05_eV": {"on_each_member's_sign": {"agree": 3, "disagree": 0}, "on_each_pair's_order": {"agree": 2, "disagree": 0, "too_close_to_tell": 1}}}, "activation_over_the_host's_own_atom_eV": {"count": 3, "mean": {"r²SCAN": -0.66, "PBEsol": -0.77, "RPBE": -0.62}, "r²SCAN's_range": [-0.77, -0.45], "r²SCAN's_standard_error": 0.1, "methods'_agreement_beyond_0.05_eV": {"on_each_member's_sign": {"agree": 3, "disagree": 0}, "on_each_pair's_order": {"agree": 1, "disagree": 1, "too_close_to_tell": 1}}}}}, "hops": [{"hop": 1, "cell": 1, "between_sites_of": "Hf", "doubts": ["At the start, the guest lies over 1 Å from its place in the hop of the host's own atom."], "barrier_eV": {"r²SCAN": 0.82, "PBEsol": 0.8, "RPBE": 0.94}, "end_over_start_eV": {"r²SCAN": 0.65, "PBEsol": 0.52, "RPBE": 0.8}, "substitution_energy_eV": {"r²SCAN": 4.73, "PBEsol": 4.91, "RPBE": 4.27}, "binding_to_the_vacancy_eV": {"r²SCAN": 0.08, "PBEsol": 0.19, "RPBE": 0.24}, "activation_over_the_host's_own_atom_eV": {"r²SCAN": -0.45, "PBEsol": -0.59, "RPBE": -0.45}, "barrier_of_the_host's_own_atom_eV": {"r²SCAN": 1.19, "PBEsol": 1.19, "RPBE": 1.15}, "vacancy's_formation_energy_with_no_guest_eV": {"r²SCAN": 2.81, "PBEsol": 3.36, "RPBE": 2.31}, "log10_of_the_hop's_rate_per_s": {"100 °C": {"r²SCAN": 1.8, "PBEsol": 2.1, "RPBE": 0.2, "spread": 1.9}, "400 °C": {"r²SCAN": 7.0, "PBEsol": 7.2, "RPBE": 6.1, "spread": 1.1}}, "in_r²SCAN": {"with_no_vacancy": {"distance_from_the_site_Å": 0.6, "neighbours": {"Hf": {"count": 7, "shortest_Å": 3.07, "mean_Å": 3.28}, "N": {"count": 2, "shortest_Å": 2.34, "mean_Å": 2.38}, "Si": {"count": 2, "shortest_Å": 2.26, "mean_Å": 2.54}}, "charge_e": -0.46, "volume_Å³": 20.7, "moment_μB": 0.0}, "at_the_start": {"neighbours": {"Hf": {"count": 4, "shortest_Å": 2.92, "mean_Å": 3.15}, "N": {"count": 2, "shortest_Å": 2.3, "mean_Å": 2.31}, "Si": {"count": 2, "shortest_Å": 2.29, "mean_Å": 2.53}}, "charge_e": -0.46, "volume_Å³": 23.3, "moment_μB": 0.0, "atoms_near": "Si -2.12 -0.59 0.64; N 1.94 -1.17 -0.41; N -0.05 1.63 -1.65; Si 1.28 -2.36 0.69; Hf -1.28 0.16 -2.62; Hf 1.07 -1.90 -2.11; N 1.54 -0.24 2.72; N -0.61 2.20 2.32; Hf -0.66 -1.93 2.54; Si -0.16 3.15 -0.89; Hf -1.79 -2.73 -0.95; N 0.42 -3.38 -0.50"}, "at_the_top": {"neighbours": {"Hf": {"count": 5, "shortest_Å": 2.84, "mean_Å": 3.15}, "N": {"count": 3, "shortest_Å": 2.1, "mean_Å": 2.33}}, "charge_e": 0.26, "volume_Å³": 21.9, "moment_μB": 0.0}, "moving_most_across_the_top": "the guest", "at_the_end": {"neighbours": {"Hf": {"count": 5, "shortest_Å": 2.71, "mean_Å": 3.06}, "N": {"count": 3, "shortest_Å": 2.08, "mean_Å": 2.23}}, "charge_e": 0.19, "volume_Å³": 22.1, "moment_μB": 0.0}, "jump_Å": 3.43, "neighbours_left_behind": 8, "other_atoms_that_moved_over_1_Å": [], "band": [[0.0, 0.0], [0.4, 0.2], [1.2, 0.29], [1.8, 0.62], [2.2, 0.61], [2.8, 0.79], [3.4, 0.55], [3.4, 0.64]], "band's_warnings": ["neb_end_point"], "other_bands'_tops_eV": ["0.79"], "moved_with_spin": false, "rise_in_the_cell's_pressure_from_start_to_top_GPa": -0.36, "estimated_change_at_a_relaxed_volume_eV": {"barrier": 0.03}}, "notes_on_the_results": {"doubts": ["At the end, a host atom lies over 1 Å from its place in the hop of the host's own atom."]}}, {"hop": 2, "cell": 1, "between_sites_of": "Hf", "left_the_site": "With no vacancy beside it, the guest slid 1.3 Å off the site.", "doubts": ["At the start, the guest lies over 1 Å from its place in the hop of the host's own atom.", "Some of these results are doubtful; see the notes after them."], "barrier_eV": {"r²SCAN": 0.53, "PBEsol": 0.52, "RPBE": 0.46}, "end_over_start_eV": {"r²SCAN": 0.04, "PBEsol": -0.11, "RPBE": -0.02}, "substitution_energy_eV": {"r²SCAN": 1.86, "PBEsol": 2.29, "RPBE": 1.75}, "binding_to_the_vacancy_eV": {"r²SCAN": -0.05, "PBEsol": -0.03, "RPBE": 0.03}, "activation_over_the_host's_own_atom_eV": {"r²SCAN": -0.77, "PBEsol": -0.81, "RPBE": -0.93}, "barrier_of_the_host's_own_atom_eV": {"r²SCAN": 1.35, "PBEsol": 1.35, "RPBE": 1.36}, "vacancy's_formation_energy_with_no_guest_eV": {"r²SCAN": 2.23, "PBEsol": 2.63, "RPBE": 1.91}, "log10_of_the_hop's_rate_per_s": {"100 °C": {"r²SCAN": 5.8, "PBEsol": 5.9, "RPBE": 6.6, "spread": 0.8}, "400 °C": {"r²SCAN": 9.2, "PBEsol": 9.3, "RPBE": 9.7, "spread": 0.5}}, "in_r²SCAN": {"with_no_vacancy": {"distance_from_the_site_Å": 1.3, "neighbours": {"Hf": {"count": 5, "shortest_Å": 2.78, "mean_Å": 3.05}, "N": {"count": 1, "shortest_Å": 2.36, "mean_Å": 2.36}, "Si": {"count": 1, "shortest_Å": 2.72, "mean_Å": 2.72}}, "charge_e": -0.73, "volume_Å³": 25.2, "moment_μB": 0.0}, "at_the_start": {"neighbours": {"Hf": {"count": 5, "shortest_Å": 2.81, "mean_Å": 3.15}, "N": {"count": 1, "shortest_Å": 2.24, "mean_Å": 2.24}, "Si": {"count": 1, "shortest_Å": 2.45, "mean_Å": 2.45}}, "charge_e": -0.54, "volume_Å³": 26.1, "moment_μB": 0.0, "atoms_near": "N -2.15 0.36 0.49; Si 1.56 -0.27 -1.87; Hf 2.61 -0.89 0.52; Hf -2.35 0.01 -1.61; N -1.11 2.36 -1.33; N -1.47 -1.99 -2.07; N 2.91 1.07 0.97; Hf -1.79 0.40 2.72; Hf 0.20 1.84 -2.81; N 1.67 -2.92 -0.22; Hf -0.24 -3.29 -1.06; Hf -2.62 2.42 0.20"}, "at_the_top": {"neighbours": {"Hf": {"count": 5, "shortest_Å": 2.83, "mean_Å": 3.15}, "Si": {"count": 1, "shortest_Å": 2.45, "mean_Å": 2.45}}, "charge_e": -0.47, "volume_Å³": 25.2, "moment_μB": 0.0, "atoms_near": "Si -1.30 1.84 0.96; N 2.55 -0.30 -0.38; Hf 2.13 1.85 0.23; N -2.61 -1.09 -0.55; N 1.16 1.99 -1.85; Hf -2.26 -1.04 1.66; N -0.50 -1.44 2.59; N -1.52 0.86 -2.50; Hf -3.00 0.95 -0.90; Hf 2.21 -2.34 -0.74; Hf -0.78 2.83 -1.66; Si 1.33 1.14 3.14"}, "moving_most_across_the_top": "the guest", "at_the_end": {"neighbours": {"Hf": {"count": 3, "shortest_Å": 2.73, "mean_Å": 2.94}, "N": {"count": 1, "shortest_Å": 2.26, "mean_Å": 2.26}, "Si": {"count": 2, "shortest_Å": 2.43, "mean_Å": 2.45}}, "charge_e": -0.68, "volume_Å³": 25.8, "moment_μB": 0.0}, "jump_Å": 2.94, "neighbours_left_behind": 6, "other_atoms_that_moved_over_1_Å": [], "band": [[0.0, 0.0], [0.1, 0.05], [0.5, 0.24], [0.9, 0.27], [1.3, 0.32], [1.6, 0.42], [1.8, 0.52], [2.1, 0.48], [2.5, 0.26], [2.9, 0.05], [2.9, 0.05]], "other_bands'_tops_eV": ["0.52"], "moved_with_spin": false, "rise_in_the_cell's_pressure_from_start_to_top_GPa": 0.16, "estimated_change_at_a_relaxed_volume_eV": {"barrier": 0.0}}, "notes_on_the_results": {"doubts": ["At the end, the guest lies over 1 Å from its place in the hop of the host's own atom."]}}, {"hop": 3, "cell": 2, "between_sites_of": "Hf", "doubts": ["Some of these results are doubtful; see the notes after them."], "barrier_eV": {"r²SCAN": 0.46, "PBEsol": 0.47, "RPBE": 0.44}, "end_over_start_eV": {"r²SCAN": 0.45, "PBEsol": 0.41, "RPBE": 0.45}, "substitution_energy_eV": {"r²SCAN": 3.18, "PBEsol": 3.25, "RPBE": 2.71}, "binding_to_the_vacancy_eV": {"r²SCAN": -1.64, "PBEsol": -1.33, "RPBE": -1.62}, "activation_over_the_host's_own_atom_eV": {"r²SCAN": -0.75, "PBEsol": -0.92, "RPBE": -0.49}, "barrier_of_the_host's_own_atom_eV": {"r²SCAN": 2.84, "PBEsol": 2.73, "RPBE": 2.54}, "log10_of_the_hop's_rate_per_s": {"100 °C": {"r²SCAN": 6.7, "PBEsol": 6.6, "RPBE": 7.0, "spread": 0.4}, "400 °C": {"r²SCAN": 9.7, "PBEsol": 9.6, "RPBE": 9.9, "spread": 0.3}}, "in_r²SCAN": {"with_no_vacancy": {"distance_from_the_site_Å": 0.8, "neighbours": {"Hf": {"count": 5, "shortest_Å": 2.94, "mean_Å": 3.22}, "N": {"count": 1, "shortest_Å": 2.23, "mean_Å": 2.23}, "Si": {"count": 1, "shortest_Å": 2.43, "mean_Å": 2.43}}, "charge_e": -0.41, "volume_Å³": 23.5, "moment_μB": 0.0}, "at_the_start": {"neighbours": {"Hf": {"count": 4, "shortest_Å": 3.01, "mean_Å": 3.2}, "N": {"count": 2, "shortest_Å": 2.2, "mean_Å": 2.32}, "Si": {"count": 2, "shortest_Å": 2.4, "mean_Å": 2.48}}, "charge_e": -0.41, "volume_Å³": 24.0, "moment_μB": 0.0, "cell's_moment_μB": 0.6, "atoms_near": "N 0.03 -2.20 -0.07; Si 0.97 1.88 1.13; N -2.41 0.22 -0.28; Si -0.33 -0.07 2.54; N 1.83 -0.74 -2.21; Hf 2.01 -2.16 -0.61; Hf 2.49 -0.16 1.89; Hf -2.70 0.66 1.58; Hf 0.99 3.00 -1.43; N 0.15 2.02 -2.87; N 2.29 -2.27 1.55"}, "at_the_top": {"neighbours": {"Hf": {"count": 4, "shortest_Å": 2.86, "mean_Å": 3.12}, "N": {"count": 2, "shortest_Å": 2.08, "mean_Å": 2.25}, "Si": {"count": 1, "shortest_Å": 2.48, "mean_Å": 2.48}}, "charge_e": -0.04, "volume_Å³": 24.1, "moment_μB": 0.0, "atoms_near": "N -1.42 -1.53 0.08; N 0.72 2.25 -0.47; Si 2.07 -0.32 1.33; Hf -1.49 -1.31 2.06; Hf 2.38 1.18 -1.10; N 1.51 0.14 -2.49; N -2.30 1.92 0.54; Hf -0.72 3.15 0.87; Hf 0.66 0.68 3.26; N -2.72 0.70 -2.22; N -1.52 0.56 3.20"}, "moving_most_across_the_top": "the guest", "at_the_end": {"neighbours": {"Hf": {"count": 4, "shortest_Å": 2.89, "mean_Å": 3.12}, "N": {"count": 2, "shortest_Å": 2.06, "mean_Å": 2.15}, "Si": {"count": 1, "shortest_Å": 2.62, "mean_Å": 2.62}}, "charge_e": 0.11, "volume_Å³": 23.1, "moment_μB": 0.0}, "jump_Å": 2.55, "neighbours_left_behind": 4, "other_atoms_that_moved_over_1_Å": [], "band": [[0.0, 0.0], [0.3, 0.08], [0.7, 0.19], [1.1, 0.17], [1.4, 0.17], [1.6, 0.21], [2.0, 0.38], [2.3, 0.48], [2.5, 0.46]], "other_bands'_tops_eV": ["0.48 (to no well)"], "moved_with_spin": false, "rise_in_the_cell's_pressure_from_start_to_top_GPa": 0.27, "estimated_change_at_a_relaxed_volume_eV": {"barrier": -0.03}}, "notes_on_the_results": {"doubts": ["The end lies under 0.05 eV below the top, on the band or in the single points, so the guest may fall straight back.", "At the start, a host atom lies over 1 Å from its place in the hop of the host's own atom.", "At the end, the guest lies over 1 Å from its place in the hop of the host's own atom."]}}, {"hop": 4, "cell": 3, "between_sites_of": "Hf", "no_barrier": "The guest hardly rests at its start, as its path rises by under 0.05 eV, on the band or in the single points.", "no_binding": "The guest's places with and without the vacancy are 2.4 Å apart, so the difference between two sites would count as binding.", "doubts": ["At the start, the guest lies over 1 Å from its place in the hop of the host's own atom."], "substitution_energy_eV": {"r²SCAN": 4.44, "PBEsol": 4.58, "RPBE": 3.93}, "barrier_of_the_host's_own_atom_eV": {"r²SCAN": 1.84, "PBEsol": 1.82, "RPBE": 1.55}, "vacancy's_formation_energy_with_no_guest_eV": {"r²SCAN": 2.15, "PBEsol": 2.54, "RPBE": 1.77}, "in_r²SCAN": {"with_no_vacancy": {"distance_from_the_site_Å": 1.0, "neighbours": {"Hf": {"count": 6, "shortest_Å": 2.75, "mean_Å": 3.12}, "N": {"count": 3, "shortest_Å": 2.08, "mean_Å": 2.22}}, "charge_e": 0.03, "volume_Å³": 22.1, "moment_μB": 0.0, "cell's_moment_μB": 0.4}, "at_the_start": {"neighbours": {"Hf": {"count": 5, "shortest_Å": 2.79, "mean_Å": 3.11}, "N": {"count": 2, "shortest_Å": 2.04, "mean_Å": 2.06}, "Si": {"count": 1, "shortest_Å": 2.9, "mean_Å": 2.9}}, "charge_e": 0.07, "volume_Å³": 24.0, "moment_μB": 0.0, "cell's_moment_μB": 0.8, "atoms_near": "N -0.44 0.40 1.95; N -0.26 -0.60 -1.98; Hf -2.42 0.69 1.20; Hf 1.04 0.98 -2.49; Si 0.83 2.69 -0.68; Hf 1.34 -2.03 -1.99; N -3.21 -0.76 -0.24; Hf -0.02 -1.40 3.04; N 0.29 -3.30 -0.71; Hf -2.46 -0.57 -2.29; N 1.57 -2.21 2.10; N 2.68 -0.27 -2.32"}}}], "run_times": ["r²SCAN relaxations and elastic bands in our DFT code, for a hop into a vacancy, 3 runs (111 atoms): 30 to 61 s each on one H200.", "searches for lower electronic states, and single points in r²SCAN, PBEsol and RPBE, in our DFT code, 4 runs (111 atoms): 88 to 155 s each on one H200.", "a search for paths on the learned potential PET-MAD-S 1.6, 4 runs (111 atoms): 390 to 729 s each on 4 vCPUs (AMD EPYC, Intel Xeon).", "r²SCAN relaxations and elastic bands in our DFT code, for a hop into a vacancy, 5 runs (111 atoms): 41 to 70 s each on one H100.", "searches for lower electronic states, and single points in r²SCAN, PBEsol and RPBE, in our DFT code, 11 runs (111 to 112 atoms): 42 to 179 s each on one H100.", "r²SCAN relaxations in our DFT code, of a guest on the host's site, 4 runs (112 atoms): 217 to 497 s each on 8 vCPUs (AMD EPYC).", "r²SCAN relaxation of an element's crystal in our DFT code, 2 runs (1 to 2 atoms): 7 to 15 s each on 8 vCPUs (AMD EPYC).", "PBEsol relaxation of an element's crystal in our DFT code, 2 runs (1 to 2 atoms): 7 to 10 s each on 8 vCPUs (AMD EPYC).", "RPBE relaxation of an element's crystal in our DFT code, 2 runs (1 to 2 atoms): 7 to 11 s each on 8 vCPUs (AMD EPYC)."]}